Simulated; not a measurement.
{"formula": "Na5Al3F14", "space_group": "P4/mnc", "property": "an error bar on a formation energy", "method": {"name": "BEEF-vdW's ensemble, starting from the crystal as relaxed in r²SCAN", "program": "VASP 6.6.1", "settings": {"compare": "elements"}, "run_in": "BEEF-vdW", "as_run": ["Energies in BEEF-vdW, by VASP. Each spread is one standard deviation over its ensemble of functionals, with the structures and densities held.", "The crystal was relaxed again in BEEF-vdW, and its volume grew by 8.6%."], "by_quantity": ["formation energy: BEEF-vdW, with its ensemble's spread"], "in_general": "The crystal, its elements and competing phases are relaxed in BEEF-vdW, which has an ensemble of variants (Wellendorff et al., 2012). All variants are GGAs with the same dispersion, so their spread misses shared errors. Of our 124 nonmagnetic compounds, 65% had a measured enthalpy within one spread. BEEF-vdW's formation enthalpies averaged 0.18 eV per atom too shallow for insulators, 0.12 for carbides, nitrides and borides, and about right for intermetallics. VASP gives the energies, their parts, forces and stresses, and ASE makes the ensemble's members from the parts. Our own scripts step the structures to their minima, take differences between phases, and work out the members' spread and shares."}, "notes": ["Energies in BEEF-vdW, by VASP. Each spread is one standard deviation over its ensemble of functionals, with the structures and densities held.", "It wasn't set against any competing phase."], "caution": "Some of these results are doubtful; see the notes after them.", "structure": {"cell": {"a": 6.952, "c": 10.375}, "sites": [["Na", "2a", 0, 0, 0], ["Na", "8g", 0.2199, 0.7199, 0.25], ["Al", "2b", 0, 0, 0.5], ["Al", "4c", 0, 0.5, 0], ["F", "4e", 0, 0, 0.3272], ["F", "8h", 0.2522, 0.5735, 0], ["F", "16i", 0.0413, 0.3197, 0.1207]], "relaxed_in": "r²SCAN", "starting_structure": "a measured one from the Crystallography Open Database"}, "values": {"formation_energy_in_BEEF-vdW_in_eV_per_atom": "-3.362 (relaxed again to a volume 9% larger than its ground state's)", "spread_of_the_formation_energy_over_BEEF-vdW's_ensemble_in_eV_per_atom": "0.264 (relaxed again to a volume 9% larger than its ground state's)"}, "notes_on_the_results": {"notes": ["The crystal was relaxed again in BEEF-vdW, and its volume grew by 8.6%.", "Formation energy: −3.362 eV per atom, with a spread of 0.264, from bcc Na (space group Im-3m), fcc Al (space group Fm-3m) and F₂ molecules.", "In BEEF-vdW the crystal relaxed again to a volume 9% larger than its ground state's. So a difference from a value for the ground state's structure may be partly the structure's."], "on_the_method": {"uncertainty_of_the_calculation": {"formation energy": "0.26 eV per atom"}}}, "run_times": {"this_calculation": ["VASP, BEEF-vdW single point, 2 runs (44 atoms): 80 s (18 k-points, light settings) and 5.6 min (36 k-points) on 32 vCPUs.", "The learned potential PET-OMat, finite-difference Hessian to precondition DFT's relaxation (44 atoms): 10 s on 4 vCPUs (Intel Xeon).", "VASP, BEEF-vdW relaxation (44 atoms, 18 k-points, 5 steps): 8.6 min on 32 vCPUs (AMD EPYC).", "VASP, BEEF-vdW single point with its error ensemble (44 atoms, 36 k-points): 3.3 min on 32 vCPUs (AMD EPYC).", "VASP, BEEF-vdW single point with its error ensemble, 3 runs: from 9 s (1 atom, 15×15×15 k-mesh) to 3.0 min (2 atoms, 1 k-point) on 16 vCPUs, summing to 3.4 min.", "Together these used 11 vCPU-hours."]}}